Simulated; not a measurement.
{"formula": "Ni2ZrSn", "space_group": "Fm-3m", "property": "relaxed structure and ground state", "method": {"name": "PBE", "program": "dft", "in_general": "The crystal is relaxed with density functional theory in a plane-wave PAW code, using PBE, a GGA functional, with spin. DFT starts from a learned potential's guess (PET-MAD or PET-OMat) where that lies near the starting structure, and from the starting structure too where the guess goes far. A few collinear magnetic orders are tried wherever a moment survives, and the relaxation keeps the starting symmetry unless such an order lowers it. All this is at 0 K, for perfectly ordered crystals, without zero-point energy, spin–orbit coupling, a Hubbard U or long-range dispersion forces."}, "values": {"volume_Å3_per_atom": 15.74, "density_g_per_cm3": 8.63, "formation_energy_eV_per_atom": -0.503, "band_gap_eV": 0.0, "magnetic_order": "none"}, "structure": {"cell": {"a": 6.315}, "sites": [["Ni", "8c", 0.25, 0.25, 0.25], ["Zr", "4a", 0, 0, 0], ["Sn", "4b", 0.5, 0.5, 0.5]], "relaxed_in": "PBE", "starting_structure": "a measured one from the Crystallography Open Database", "before_relaxation": {"space_group": "Fm-3m", "cell": {"a": 6.276}, "sites": [["Ni", "8c", 0.25, 0.25, 0.25], ["Zr", "4a", 0, 0, 0], ["Sn", "4b", 0.5, 0.5, 0.5]]}}, "measured": ["Measured at an unlisted temperature: a = 6.276 Å (Journal of Magnetism and Magnetic Materials 30, 374, 1983; COD 1539558). The relaxed volume is 1.9% larger."], "notes_on_the_results": {"notes": ["Relaxed Ni₂ZrSn: space group Fm-3m, 4 atoms in the primitive cell, 15.74 Å³ per atom, 8.63 g/cm³", "Neighbours: Ni has 4 Sn at 2.73 Å, 4 Zr at 2.73 Å and 6 Ni at 3.16 Å. Zr has 8 Ni at 2.73 Å and 6 Sn at 3.16 Å. Sn has 8 Ni at 2.73 Å and 6 Zr at 3.16 Å.", "Formation energy: −0.503 eV per atom, from ferromagnetic fcc Ni (space group Fm-3m), hcp Zr (space group P6_3/mmc) and grey Sn (space group Fd-3m).", "Magnetism: no moments. No lower state came from starting with parallel spins.", "Band gap (PBE): none, so it is a metal. The density of states at the Fermi level, averaged over about 0.1 eV, is 0.55 per eV per atom."]}, "run_times": {"this_calculation": ["PBE single point, 4 runs (4 atoms): from 2 s (5×5×5 k-mesh, spin-polarised) to 3 s (8×8×8 k-mesh, spin-polarised, light settings) on 4 vCPUs (AMD EPYC), summing to 10 s.", "PBE relaxation, 2 runs (4 atoms): 4 s (9×9×9 k-mesh, 5 steps) and 5 s (15×15×15 k-mesh, 4 steps) on 4 vCPUs (AMD EPYC).", "PBE single point with band energies (4 atoms, 9×9×9 k-mesh, bands at 132 k-points): 4 s on 4 vCPUs (AMD EPYC).", "Together these used 92 vCPU-seconds."]}}